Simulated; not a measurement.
{"formula": "C17H13ClO6", "space_group": "P-1", "property": "effective masses", "method": {"name": "r²SCAN+rVV10 without spin–orbit coupling or phonons, as the bare bands' conductivity masses, averaged over each edge's carriers at 300 K", "program": "The DFT code and BoltzTraP2 26.3.1"}, "notes": ["A carrier's mass is the harmonic mean over directions.", "The distance to the next band is the least at one k-point, among the states within 0.1 eV of the edge.", "A density-of-states mass gives the effective density of states at 300 K, and can lie under the conductivity mass where a band isn't parabolic.", "Values are capped at 50 mₑ. A heavier mass is only rough, and the interpolation's noise can make it far too light.", "Coordinates of k are in the reciprocal axes of the conventional cell.", "The remaining notes are on the crystal's structure and ground state.", "In a crystal of molecules, the gap in r²SCAN+rVV10 was typically 35 to 45% narrower than by G₀W₀ in our tests."], "caution": "Some of these results are doubtful; see the notes after them.", "structure": {"cell": {"a": 6.86, "b": 9.028, "c": 11.692, "alpha": 79.39, "beta": 74.4, "gamma": 79.74}, "sites": [["C", "2i", 0.0117, 0.2325, 0.4217], ["C", "2i", 0.0292, 0.8456, 0.7616], ["C", "2i", 0.1334, 0.8243, 0.6307], ["C", "2i", 0.1416, 0.6175, 0.1973], ["C", "2i", 0.1802, 0.8726, 0.8277], ["C", "2i", 0.2353, 0.5652, 0.5957], ["C", "2i", 0.2457, 0.0332, 0.789], ["C", "2i", 0.3077, 0.4848, 0.1916], ["C", "2i", 0.3161, 0.6984, 0.6213], ["C", "2i", 0.3313, 0.077, 0.8827], ["C", "2i", 0.3605, 0.7487, 0.8181], ["C", "2i", 0.3639, 0.3967, 0.0989], ["C", "2i", 0.4096, 0.0629, 0.6727], ["C", "2i", 0.4143, 0.4524, 0.2809], ["C", "2i", 0.4202, 0.6628, 0.7233], ["C", "2i", 0.4409, 0.8601, 0.2945], ["C", "2i", 0.4729, 0.7187, 0.9051], ["H", "2i", 0.0369, 0.2571, 0.1912], ["H", "2i", 0.0961, 0.0608, 0.2356], ["H", "2i", 0.0666, 0.6342, 0.2896], ["H", "2i", 0.0989, 0.8689, 0.9223], ["H", "2i", 0.1072, 0.1144, 0.7866], ["H", "2i", 0.1712, 0.9324, 0.577], ["H", "2i", 0.2006, 0.722, 0.149], ["H", "2i", 0.281, 0.4189, 0.0294], ["H", "2i", 0.3513, 0.1351, 0.6001], ["H", "2i", 0.3671, 0.517, 0.3553], ["H", "2i", 0.4321, 0.7259, 0.5382], ["H", "2i", 0.4309, 0.7859, 0.978], ["H", "2i", 0.4954, 0.9585, 0.6396], ["O", "2i", 0.0492, 0.6154, 0.5668], ["O", "2i", 0.165, 0.1672, 0.448], ["O", "2i", 0.2695, 0.0615, 0.9892], ["O", "2i", 0.2901, 0.8107, 0.3563], ["O", "2i", 0.3098, 0.4354, 0.5933], ["O", "2i", 0.4936, 0.8554, 0.1725], ["Cl", "2i", 0.055, 0.4052, 0.8716]], "relaxed_in": "r²SCAN+rVV10", "starting_structure": "a measured one from the Crystallography Open Database"}, "values": {"electron_mass_mₑ": 5.9, "electron_masses_by_direction_mₑ": {"at 25° from [1−10]": 4.3, "at 28° from the normal to the bc plane": 5.6, "at 6° from [011]": 10}, "electron_density_of_states_mass_mₑ": 5.4, "effective_density_of_conduction_states_at_300_K_per_cm3": 3.1e+20, "conduction_bottom_at": "zone-boundary point k = (0, 0.5, 0.5)", "distance_to_the_next_conduction_band_eV": 0.0, "hole_mass_mₑ": "over 50", "hole_masses_by_direction_mₑ": {"at 19° from [101]": 32, "at 20° from [11−1]": "over 50", "at 18° from the normal to the ac plane": "over 50"}, "hole_density_of_states_mass_mₑ": 15, "effective_density_of_valence_states_at_300_K_per_cm3": 1.4e+21, "valence_top_at": "zone-boundary point k = (0.5, 0, 0.5)", "distance_to_the_next_valence_band_eV": 0.12}, "ground_state": {"method": "r²SCAN+rVV10", "program": "dft", "energy_above_hull_meV_per_atom": 214, "magnetic_order": "none"}, "notes_on_the_results": {"notes": ["Holes, whose edge lies at the zone-boundary point k = (0.5, 0, 0.5): 31.6 mₑ at 19° from [101], 53 at 20° from [11−1] and 280 at 18° from the normal to the ac plane, with a harmonic mean of 55. Their density-of-states mass, with all bands and valleys, is 14.6 mₑ. At the edge's own wavevector, the next band lies 0.17 eV lower. Among the states within 0.1 eV of the edge, that vertical distance falls to about 0.12 eV.", "HSE06 puts the valence top at zone-boundary point k = (0.5, 0.5, 0), so the holes' masses may differ from these."], "on_the_method": {"known_error": "We have no test on crystals of molecules or on bands as narrow as its electrons' and holes', whose masses depend strongly on the functional, and whose real carriers often hop as small polarons."}}, "run_times": {"this_property": ["r²SCAN+rVV10 single point with band energies, 6 runs (74 atoms, 18 k-points): from 10 s (bands at 38 k-points) to 3.3 min (bands at 320 k-points) on 16 vCPUs, summing to 8.7 min.", "BoltzTraP2, band interpolation and Boltzmann transport (74 atoms, 10 bands, 465 irreducible k-points): 7 s on 4 vCPUs (Intel Xeon).", "Together these used 2.3 vCPU-hours."]}}